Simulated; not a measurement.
{"formula": "YNb4N6", "space_group": "Cmcm", "property": "plasma frequency and Fermi velocity", "method": {"name": "r²SCAN", "program": "The DFT code and BoltzTraP2 26.3.1", "known_error": "In our tests on 28 metals, its plasma frequencies missed the measured ones by 13% in the median and were mostly too high, most of all in the magnets Fe and FeSn, at 1.7 and 2.6 times the measured."}, "notes": ["BoltzTraP2 interpolated the bands from 2670 irreducible k-points. The sums over the Fermi surface are at 300 K, without spin–orbit coupling. The plasma frequency is Drude's, unscreened. All electrons are taken to have one mean free path λ, which isn't calculated. Correlations that make electrons heavier are left out."], "caution": "Some of these results are doubtful; see the notes after them.", "values": {"plasma_frequency_eV": 2.71, "rms_fermi_velocity_1e5_m_per_s": 4.04, "resistivity_times_mean_free_path_1e-16_ohm_m2": 31.5, "lowest_plasma_frequency_eV": 1.18, "highest_plasma_frequency_eV": 4.38, "resistivity_times_mean_free_path_along_best_axis_1e-16_ohm_m2": 13.1, "resistivity_times_mean_free_path_along_worst_axis_1e-16_ohm_m2": 135}, "structure": {"cell": {"a": 3.12, "b": 10.215, "c": 15.671}, "sites": [["Y", "4c", 0, 0.1543, 0.25], ["Nb", "8f", 0, 0.1015, 0.6314], ["Nb", "8f", 0, 0.3521, 0.5417], ["N", "4a", 0, 0, 0], ["N", "4c", 0, 0.8295, 0.25], ["N", "8f", 0, 0.2664, 0.0937], ["N", "8f", 0, 0.4625, 0.6582]], "relaxed_in": "r²SCAN", "starting_structure": "a calculated one from the Alexandria database"}, "ground_state": {"method": "r²SCAN", "program": "dft", "energy_above_hull_meV_per_atom": 36, "magnetic_order": "none"}, "notes_on_the_results": {"notes": ["The plasma frequency is 4.38 eV along a, 1.20 along b and 1.18 along c, with a root mean square of 2.71. On their own k-mesh, these sums have 0.20 states per eV and atom at the Fermi level.", "The resistivity times λ is 13.1 × 10⁻¹⁶ Ω m² along a, 86.7 along c and 135 along b, with a harmonic mean of 31.5.", "Its free electrons move almost only along one direction. Such a metal often opens a gap by a Peierls distortion, which needs a larger cell or less symmetry than the relaxation allows."]}, "run_times": {"this_property": ["r²SCAN single point with band energies, 11 runs (22 atoms, 216 k-points): from 14 s (bands at 172 k-points) to 2.1 min (bands at 320 k-points) on 16 vCPUs, summing to 9.2 min.", "BoltzTraP2, band interpolation and Boltzmann transport, 5 runs (22 atoms, 8 bands): from 2 s (72 irreducible k-points) to 45 s (2,670 irreducible k-points) on 4 vCPUs (AMD EPYC), summing to 62 s.", "Together these used 2.5 vCPU-hours."]}}